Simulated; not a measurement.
{"formula": "MnNi2Pd8", "space_group": "C2/m", "property": "magnetic ground state among collinear orders", "method": {"name": "r²SCAN", "program": "dft", "known_error": "On metals of V to Ni other than oxides and halides in our tests, it told rightly whether a magnet has a net moment or is an antiferromagnet in 82 of 96, made strong magnets' net moments 14% too large on average, and gave moments to 13 of 22 that have no magnetic order. Its competing phases and elements may have used any of our builds. Put on one zero, their energies agreed within 0.13 meV per atom in nine of ten, but about one magnetic run in fifty ended in another state."}, "notes": ["The moments are spins alone, and a site's is that within a sphere whose radius is about 0.4 of its atom's shortest bond.", "A label such as Pd1 counts that element's sites, in the structure's order.", "Moments that are too large can reverse the polarisation's sign, as they do in iron.", "In our tests r²SCAN made most magnetic metals' net moments too large, a few by over half. A weak moment can be several times too large, and even a large one may not be real."], "caution": "Some of these results are doubtful; see the notes after them.", "values": {"magnetic_order": "ferromagnetic", "kind_of_order_is_decided_in_this_method": true, "net_moment_μB_per_formula_unit": 8.66, "magnetisation_T": 0.64, "site_moments_μB": {"Mn": 4.16, "Ni": 1.17, "Pd1": 0.28, "Pd2": 0.3, "Pd3": 0.29, "Pd4": 0.26}, "spin_polarisation_at_fermi_level_percent": -69, "list_of_orders": [{"order": "parallel spins", "energy_meV_per_magnetic_atom": 0}, {"order": "spins opposed in none of the Mn–Mn pairs at 3.90 Å, half at 6.12 Å and none at 7.16 Å", "energy_meV_per_magnetic_atom": 15.7}, {"order": "parallel spins on Mn with Ni opposed", "energy_meV_per_magnetic_atom": 18.9}, {"order": "spins opposed in none of the Mn–Mn pairs at 3.90 Å, all at 6.12 Å and all at 7.16 Å", "energy_meV_per_magnetic_atom": 31}, {"order": "spins opposed in all of the Mn–Mn pairs at 3.90 Å, none at 6.12 Å and half at 7.16 Å", "energy_meV_per_magnetic_atom": 35}]}, "structure": {"cell": {"a": 13.784, "b": 3.898, "c": 6.111, "beta": 106.65}, "sites": [["Mn", "2a", 0, 0, 0], ["Ni", "4i", 0.2735, 0, 0.3617], ["Pd", "4i", 0.0979, 0, 0.4606], ["Pd", "4i", 0.1817, 0, 0.9206], ["Pd", "4i", 0.3567, 0, 0.8009], ["Pd", "4i", 0.4543, 0, 0.2705]], "relaxed_in": "r²SCAN", "starting_structure": "a calculated one from the Alexandria database"}, "ground_state": {"method": "r²SCAN", "program": "dft", "energy_above_hull_meV_per_atom": 26}, "notes_on_the_results": {"notes": ["By their coarse meshes of k-points, the list's energies can be several meV off.", "The polarisation is averaged over about 0.1 eV, and is negative since it favours the minority spin.", "This is the lowest state found from eight collinear starts. The list's distances and energies, per Mn or Ni atom, are from rougher runs with fewer k-points, on the structure relaxed from parallel spins. With the two compared states relaxed and with the full k-points, the best other state of short period (spins opposed in none of the pairs at 3.90 Å, all at 6.12 Å and all at 7.16 Å) lies 26 meV per Mn or Ni atom higher. An order that turns over less often, as with two layers up and two down, or unevenly, as with one spin in four, lies closer to parallel spins, at +15.7 meV per Mn or Ni atom in the rougher runs, but isn't counted as the best other state. The list leaves out further states, from +32 up."]}}